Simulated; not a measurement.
{"formula": "InAl3P4", "space_group": "P-43m", "property": "barrier to an ion's migration", "of": {"ion": "Al", "charge": 3, "mechanism": "interstitial", "path": "the easiest"}, "method": {"name": "r²SCAN in a supercell, on paths from nudged elastic bands in the learned potential PET-MAD", "program": "The DFT code, with UPET 0.3.1 and ASE 3.30 for the paths", "known_error": "For insulators' own interstitials we have compared only four barriers with measurements, and plain r²SCAN was 0.2 to 0.4 eV too low for F in three fluorites, and 0.06 for Ag in AgBr; the highest of those barriers is about 1.0 eV."}, "notes": ["The barrier is the least energy, above the lowest form of one isolated interstitial, at which the hops that were found join into an endless path. The energy to make the interstitial, its binding to other defects, and zero-point motion are left out.", "The supercell has 64 atoms and repeats every 11.2 Å, with the crystal's lattice held. The interstitial is made by adding Al³⁺, against a uniform background charge, so no polaron goes with it. A real interstitial may take a lower charge than that.", "The potential's own values, the hops' lengths and the size corrections come from structures that the learned potential PET-MAD relaxed and DFT didn't. The potential was trained on r²SCAN, and has no notion of charge.", "Each energy has its own size correction, for the strain between the defect and its periodic copies, which the potential finds in a cell of 256 atoms.", "Fixed settings of the search for hops, unless a run says otherwise: BFGS relaxes the defect's forms to 0.015 eV/Å or for 150 steps, whichever comes first. A band starts with 5 to 9 images between its ends, and has springs of 1 eV/Å² and the improved tangent. FIRE moves it to 0.3 eV/Å or for 25 steps, and then, with its top image climbing and looser limits for the others, to 0.04 eV/Å or for 80 steps. A band that passes a resting place is split there. A top image that hasn't settled is then moved on its own, by BFGS. A hop is given up if its ends relax to other places, if over 0.12 eV/Å is left on its top image, or if an atom jumps over 2.2 Å between images. In a larger cell BFGS relaxes each form and saddle to 0.01 eV/Å or for 110 steps, with a saddle kept from moving along its band. Any band still running 120 minutes into the search is stopped, and so is any relaxation at 180 minutes.", "Fixed settings of DFT's correction of a hop: it takes up to 10 quasi-Newton steps, which start from the potential's force constants and move no atom over 0.2 Å. They end once the next is predicted to change the energy by under 0.02 eV, or 0.06 after the last that is allowed, and that change is added. A saddle whose first forces reach 0.15 eV/Å (rms) is also tested by a step off it, if any step is left.", "The remaining notes are on the crystal's structure and ground state.", "The gap in r²SCAN is typically 20 to 30% too narrow, by our tests."], "caution": "Some of these results are doubtful; see the notes after them.", "values": {"barrier_eV": 1.74, "path_crosses_the_crystal": "in all three directions", "hops_calculated_in_DFT": [{"between": "form B and form B", "length_Å": 3.94, "direction": "along ⟨110⟩", "saddle_above_the_lowest_form_eV": 1.74}, {"between": "form A and form B", "length_Å": 3.94, "direction": "along ⟨110⟩", "saddle_above_the_lowest_form_eV": 1.77}, {"between": "form A and form B", "atoms_move_by_Å": [2.79, 2.79], "saddle_above_the_lowest_form_eV": 2.21}], "neighbours_of_the_moving_ion": {"at_the_limiting_saddle": "3 P at 2.37 Å and 1 In at 2.73 Å", "nearest_other_atom_there": "Al at 2.62 Å", "nearest_P_there_had_they_not_moved": "2.39 to 2.46 Å"}, "size_correction_in_the_barrier_eV": 0.04, "by_the_learned_potential_alone": {"barrier_eV": 1.69, "energies_along_the_limiting_hop_without_size_correction_eV": [0.55, 1.11, 1.65, 1.46, 1.15, 1.08, 1.15, 1.44, 1.63, 1.09, 0.55], "limiting_hop_bows_by_Å": 1.4}}, "structure": {"cell": {"a": 5.58}, "sites": [["In", "1a", 0, 0, 0], ["Al", "3c", 0, 0.5, 0.5], ["P", "4e", 0.261, 0.261, 0.261]], "relaxed_in": "r²SCAN", "starting_structure": "an ordered model of a disordered alloy, made by putting other elements into a structure from the Materials Project or the Crystallography Open Database and relaxing it with the learned potential PET-OMat"}, "ground_state": {"method": "r²SCAN", "program": "dft", "energy_above_hull_meV_per_atom": 12, "magnetic_order": "none"}, "notes_on_the_results": {"notes": ["As the potential relaxes it, without DFT, the interstitial can rest in several forms. Form A is at (0.50, 0.50, 0.50), with 4 P at 2.34 Å and 6 Al at 2.92 Å. Form B, which is 0.54 eV higher, is at (0.00, 0.00, 0.50), with 4 P at 2.41 Å and 2 In at 3.00 Å.", "In the potential, and before any correction for the cell's size, the limiting hop has a resting place on the way, 0.57 eV below the saddle.", "On the potential's interstitial and saddle, r²SCAN found forces of 0.21 eV/Å (rms). Relaxing them in r²SCAN moved atoms by up to 0.36 Å. That took 1 step for the interstitial and 2 steps for the saddle.", "In the supercell the potential has 1.65 eV for the saddle that limits its own easiest path, and on the same structures, with no atom moved, a second potential, PET-OMat, has 1.35 eV.", "The search follows a limited number of forms and hops, and can miss a lower path. Of 11 candidate hops, 7 were followed to a saddle."]}, "run_times": {"this_property": ["The learned potential PET-MAD, relaxations and nudged elastic bands for an interstitial's hops (65 atoms, at least 7 paths, minima and saddles relaxed again with 257 atoms): 14 min on 16 vCPUs (Intel Xeon).", "The learned potential PET-MAD, finite-difference Hessian to precondition DFT's steps, 4 runs (65 atoms): 42 to 46 s each on 4 vCPUs (Intel Xeon), summing to 3.0 min.", "r²SCAN single point, 15 runs (65 atoms, 1 k-point, charged cell): 16 to 22 s each on 4 vCPUs (AMD EPYC), summing to 4.9 min.", "Together these used 4.3 vCPU-hours."]}}